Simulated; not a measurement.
{"formula": "La4PtTe2S", "space_group": "P2/m", "property": "orbital make-up of the electronic states", "method": {"name": "r²SCAN+rVV10, with Löwdin's projections of the states", "program": "our DFT code", "known_error": "In our tests on 61 crystals, our DFT code and VASP agreed within 0.05 eV on a centre and 1 point on a share nine times in ten, but another choice of orbitals often changes a share by 10 to 60% of itself, and typically moves a centre by 0.1 eV, or by 0.3 for an early metal's d and 0.7 for a metal's p."}, "notes": ["Our DFT code projects the states on free atoms' orbitals, made orthogonal by Löwdin's method, and our own script averages over energy, so counts and shares are approximate.", "A shell's centre is the mean energy of the middle 80% of its filled states, over all its element's atoms, and its marks are the means around their 10% and 90% points. Its count includes its share of the bonds, so a formally empty shell has one too.", "Energies are from the Fermi level, and states are counted down to −12 eV, or −17 for La 5d, Te 5s, Te 5p and S 3p. A shell may have gaps between its marks, so its centre is a mean and needn't be a level. Weight in a distant band can pull a mark far out, and the centre too.", "Densities of states are of both spins, and are converged to about 5%, except beside narrow peaks and in dips. Those at the Fermi level are averaged over about 0.1 eV, so beside a steep edge they take in its tail.", "The rest of the states lies in shells that aren't named, such as most elements' outer s, or in no orbital, as between the atoms. Most metals' empty p shells aren't projected on, so their neighbours' counts and shares take in part of that weight.", "The d shell of La is wide enough to take in part of the neighbours' states, so its weight in the filled states and at the Fermi level can be too high.", "The f shell of La is empty in the free atom, so its count is mixed in from other states, and its weight in the filled states and at the Fermi level depends much on the projection.", "These states are calculated without spin–orbit coupling, which would split Pt 5d and Te 5p."], "structure": {"cell": {"a": 7.65, "b": 4.271, "c": 7.863, "beta": 109.51}, "sites": [["La", "2m", 0.266, 0, 0.775], ["La", "2n", 0.2277, 0.5, 0.213], ["Pt", "1a", 0, 0, 0], ["Te", "1f", 0, 0.5, 0.5], ["Te", "1g", 0.5, 0, 0.5], ["S", "1e", 0.5, 0.5, 0]], "relaxed_in": "r²SCAN+rVV10", "starting_structure": "a calculated one from the Alexandria database"}, "values": {"filled_shells": {"La 5d": {"electrons_per_atom": 2.1, "centre_eV": -2.76, "lower_mark_eV": null, "upper_mark_eV": -0.2}, "La 4f": {"electrons_per_atom": 0.2, "centre_eV": -2.59, "lower_mark_eV": -4.3, "upper_mark_eV": -0.2}, "Pt 5d": {"electrons_per_atom": 8.8, "centre_eV": -3.65, "lower_mark_eV": -4.1, "upper_mark_eV": -3.1}, "Te 5s": {"electrons_per_atom": 1.6, "centre_eV": -11.82, "lower_mark_eV": -12.0, "upper_mark_eV": -11.7}, "Te 5p": {"electrons_per_atom": 4.4, "centre_eV": -3.49, "lower_mark_eV": -4.6, "upper_mark_eV": -2.6}, "S 3p": {"electrons_per_atom": 4.6, "centre_eV": -4.44, "lower_mark_eV": -4.9, "upper_mark_eV": -3.5}}, "states_at_the_fermi_level_per_eV_per_atom": 0.58, "mean_states_per_eV_per_atom_in_ranges_from_the_fermi_level": {"−1.5 to 0 eV": 0.33, "−0.3 to 0 eV": 0.65, "0 to 0.3 eV": 0.74, "0 to 1.5 eV": 0.86}, "shares_at_the_fermi_level_percent": {"La 5d": 72, "La 4f": 8, "Te 5p": 4, "Pt 5d": 2, "S 3p": 1, "the rest": 12}, "states_at_the_fermi_level_per_eV_per_atom_of_its_element": {"La 5d": 0.84, "La 4f": 0.097, "Pt 5d": 0.1, "Te 5s": 0.006, "Te 5p": 0.094, "S 3p": 0.036}}, "ground_state": {"method": "r²SCAN+rVV10", "program": "our DFT code", "energy_above_hull_meV_per_atom": 29, "magnetic_order": "none"}, "notes_on_the_results": {"notes": ["Part of La 5d lies far down, among the s bands, which pull its lower mark down to −6.9 eV, so that isn't given as a value.", "Within 1.5 eV of the Fermi level the density of states, per eV and atom and averaged over about 0.1 eV, is highest (2.15) at the upper end of that range. Unaveraged, it is under 0.002, as in a gap or a very light band, from about −2.27 to −0.92 eV."]}, "run_times": {"this_property": ["Our DFT code, r²SCAN+rVV10 single point with density of states (8 atoms, 200 k-points, 1,215-point k-mesh for the density of states): 38 s on 16 vCPUs (AMD EPYC)."]}}